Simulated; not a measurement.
{"formula": "C8H4Br6", "space_group": "C2/c", "property": "relaxed structure and formation energy", "method": {"name": "r²SCAN+rVV10", "program": "dft", "known_error": "On molecular and organic crystals with hydrogen in our tests, none with a Hubbard U, it put 14 formation energies 0.1 eV per atom below their measured enthalpies, and made volumes 5% too small, on average. Its competing phases and elements may have used any of our builds. Put on one zero, their energies agreed within 0.13 meV per atom in nine of ten, but about one magnetic run in fifty ended in another state."}, "notes": ["A learned potential took the relaxation's first steps, and DFT finished it. No distortion of lower symmetry was looked for, except any that an order of spins or orbitals brings, so the crystal may be unstable against one.", "The hull is built from a list of measured and predicted phases of these elements, in the same method. Most of those were relaxed by a learned potential and then loosely by DFT, which in a few left the potential's cell as it was.", "The formation energy leaves out zero-point energy, which matters with so much hydrogen.", "The cohesive energy is relative to free atoms, and not to free molecules.", "An organic compound can lie far above the hull and still keep, since its bonds change only over high barriers.", "The groups are judged by their atoms' distances, and leave out bonds to metals.", "A label such as C1 counts that element's sites, in the structure's order.", "The formation energy is relative to graphite, H₂ molecules and solid Br₂.", "Our list of phases has no other structure of this formula, so none was compared.", "In a crystal of molecules, the gap in r²SCAN+rVV10 was typically 35 to 45% narrower than by G₀W₀ in our tests."], "structure": {"cell": {"a": 10.139, "b": 6.469, "c": 19.124, "beta": 102.54}, "sites": [["C", "8f", 0.0492, 0.1183, 0.0618], ["C", "8f", 0.0506, 0.1966, 0.494], ["C", "8f", 0.0994, 0.0798, 0.5548], ["C", "8f", 0.1081, 0.2482, 0.1262], ["H", "8f", 0.0913, 0.35, 0.4904], ["H", "8f", 0.1769, 0.145, 0.597], ["Br", "8f", 0.0149, 0.4617, 0.3548], ["Br", "8f", 0.1641, 0.0838, 0.213], ["Br", "8f", 0.229, 0.1091, 0.8934]], "relaxed_in": "r²SCAN+rVV10", "before_relaxation": {"source": "a measured one from the Crystallography Open Database", "space_group": "C2/c", "cell": {"a": 10.164, "b": 6.505, "c": 19.341, "beta": 102.15}, "sites": [["C", "8f", 0.0493, 0.115, 0.0617], ["C", "8f", 0.049, 0.1959, 0.4929], ["C", "8f", 0.0988, 0.0806, 0.5538], ["C", "8f", 0.1105, 0.2433, 0.1254], ["H", "8f", 0.0824, 0.3307, 0.4887], ["H", "8f", 0.1671, 0.1366, 0.5901], ["Br", "8f", 0.0125, 0.4516, 0.3533], ["Br", "8f", 0.1669, 0.0782, 0.2102], ["Br", "8f", 0.2306, 0.1131, 0.8939]]}}, "values": {"formation_energy_eV_per_atom": 0.097, "energy_above_hull_meV_per_atom": 214, "cohesive_energy_eV_per_atom": 4.34, "band_gap_eV": 3.21, "gap_is_direct": false, "least_direct_gap_eV": 3.25, "density_g_per_cm3": 3.14, "volume_Å3_per_atom": 17.01, "magnetic_order": "none", "covalent_groups_of_non_metals_per_formula_unit": {"C8H4Br6": 1}, "dimensions_of_bonding": 0, "is_polar": false, "nearest_neighbours_Å": {"C–H": 1.08, "C–C": 1.38, "C–Br": 1.95}, "neighbours": {"C1": "3 C (2 at 1.40 and 1 at 1.50 Å)", "C2 and C3": "1 H at 1.08 Å and 2 C at 1.38 to 1.40 Å (C–C–C 121°)", "C4": "1 C at 1.50 Å and 3 Br (2 at 1.95 and 1 at 2.00 Å)", "H1 and H2": "1 C at 1.08 Å", "Br1, Br2 and Br3": "1 C at 1.95 to 2.00 Å"}, "lowest_mixture_of_other_formulas": [{"formula": "HBr", "space_group": "Cmc2_1", "share_of_atoms": 0.444, "formation_energy_eV_per_atom": -0.264, "structure_is_from": "the Materials Project"}, {"formula": "C", "share_of_atoms": 0.444}, {"formula": "Br2", "share_of_atoms": 0.111}], "energy_above_that_mixture_meV_per_atom": 214}, "measured": ["Measured at 103 K: a = 10.164 Å, b = 6.505 Å, c = 19.341 Å and β = 102.15° (Jones et al., Acta Crystallographica C, 2011; COD 2018248). The relaxed volume is 2.1% smaller. In the measured cell, the relaxed fractional coordinates put every atom but H within 0.08 Å of its measured place, and every H within 0.16 Å. A measured place of H is often rough, above all where it was found with X-rays, which hardly see H and put it too near the atom that it is bonded to.", "Measured: volume 17.36 Å³/atom (103 K, diffraction)."], "notes_on_the_results": {"notes": ["The strongest bonds, judged by their lengths, form separate C₈H₄Br₆ groups, and the shortest contact between those is H–H at 2.76 Å. Between atoms other than H it is C–Br at 3.45 Å.", "No moments survive from a start with parallel spins.", "The band gap is indirect, from Γ to a point near k = (1, 0.25, 0). The least direct gap lies at the zone-boundary point k = (1, 0, 0). Here k is in the reciprocal axes of the conventional cell."]}, "run_times": {"relaxation_and_ground_state": ["The learned potential PET-MAD, first guess at the structure, which DFT may not use (36 atoms): 15 s on 4 vCPUs (Intel Xeon).", "r²SCAN+rVV10 single point (36 atoms, 15 k-points, spin-polarised): 8 s on 16 vCPUs (AMD EPYC).", "r²SCAN+rVV10 relaxation, 2 runs (36 atoms): 16 s (15 k-points, 10 steps) and 26 s (72 k-points, 2 steps) on 16 vCPUs.", "r²SCAN+rVV10 single point with band energies, 2 runs (36 atoms, 15 k-points): 13 s (bands at 48 k-points) and 17 s (bands at 18 k-points) on 16 vCPUs.", "Together these used 22 vCPU-minutes."]}}